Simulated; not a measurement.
{"formula": "WO2", "space_group": "P2_1/c", "property": "relaxed structure and ground state", "method": {"name": "BEEF-vdW", "program": "VASP 6.6.1", "in_general": "The crystal is relaxed with density functional theory in VASP, a plane-wave PAW code, using BEEF-vdW, a nonlocal van der Waals functional that was trained on molecules, solids and surfaces, with spin. DFT starts from a learned potential's guess (PET-MAD or PET-OMat) where that lies near the starting structure, and from the starting structure too where the guess goes far. A few collinear magnetic orders are tried wherever a moment survives, and the relaxation keeps the starting symmetry unless such an order lowers it. All this is at 0 K, for perfectly ordered crystals, without zero-point energy, spin–orbit coupling or a Hubbard U. VASP gives the energies, forces and stresses, and our own optimiser moves the atoms and the cell, with the stress corrected for the finite cutoff."}, "values": {"volume_Å3_per_atom": 11.42, "density_g_per_cm3": 10.46, "formation_energy_eV_per_atom": -1.87, "band_gap_eV": 0.0, "magnetic_order": "none"}, "structure": {"cell": {"a": 5.623, "b": 4.949, "c": 5.721, "beta": 120.61}, "sites": [["W", "4e", 0.2291, 0.0069, 0.2149], ["O", "4e", 0.1125, 0.7211, 0.3788], ["O", "4e", 0.3909, 0.1993, 0.5926]], "relaxed_in": "BEEF-vdW", "starting_structure": "a guess that was made from an entry of the Crystallography Open Database, and that a learned potential may have relaxed", "before_relaxation": {"space_group": "P2_1/c", "cell": {"a": 5.564, "b": 4.899, "c": 5.664, "beta": 120.44}, "sites": [["W", "4e", 0.2309, 0.0088, 0.2162], ["O", "4e", 0.1138, 0.7212, 0.3793], ["O", "4e", 0.3901, 0.1981, 0.5916]]}}, "notes_on_the_results": {"notes": ["Relaxed WO₂: space group P2_1/c, 12 atoms in the primitive cell, 11.42 Å³ per atom, 10.46 g/cm³", "Neighbours: W has 6 O at 1.98 to 2.10 Å and 1 W at 2.50 Å [WO₆ octahedron, angles 84 to 104°]. O1 has 3 W (1 at 1.98, 1 at 2.01 and 1 at 2.03 Å). O2 has 3 W (1 at 2.02 and 2 at 2.10 Å).", "Formation energy: −1.870 eV per atom, from bcc W (space group Im-3m) and O₂ molecules.", "Magnetism: no moments. No lower state came from starting with parallel or opposed spins.", "Band gap (BEEF-vdW): none, so it is a metal. Its electrons could fill whole bands, but these overlap the next by at least 0.78 eV. The density of states at the Fermi level, averaged over about 0.1 eV, is 0.15 per eV per atom."]}, "run_times": {"this_calculation": ["The learned potential PET-MAD, first guess at the structure, which DFT may not use (12 atoms): 10 s on 4 vCPUs (Intel Xeon).", "VASP, BEEF-vdW single point, 8 runs (12 atoms): from 42 s (96 k-points, light settings) to 5.6 min (320 k-points) on 16 vCPUs, summing to 18 min.", "VASP, BEEF-vdW single point, 2 runs (24 atoms, 48 k-points, spin-polarised, light settings): 3.9 to 4.5 min each on 32 vCPUs (Intel Xeon).", "The learned potential PET-OMat, finite-difference Hessian to precondition DFT's relaxation, 2 runs (12 atoms): 10 to 11 s each on 4 vCPUs (Intel Xeon).", "VASP, BEEF-vdW relaxation, 2 runs (12 atoms): 9.6 min (126 k-points, 7 steps) and 9.8 min (320 k-points, 3 steps) on 16 vCPUs (AMD EPYC).", "VASP, BEEF-vdW single point with band energies (12 atoms, 320 k-points, bands at 266 k-points): 6.7 min on 16 vCPUs (AMD EPYC).", "Together these used 16 vCPU-hours."]}}